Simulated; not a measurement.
{"property": "migration barrier of a dopant or an impurity", "host": "MgO", "host_structure": "rock-salt", "guest": "Sb", "defect": "interstitial Sb", "charge": 5, "unpaired_electrons": 0, "choice_of_charge": "A rough first look in r²SCAN tried the charges +5, +3, +1 and −1. This one was taken as the lowest of those over part of the gap. It needn't be the stable one at a given Fermi level.", "definition": "The highest point of the lowest path that was found on which the guest can travel without end in at least one direction, counted from the defect's lowest form (a form is a relaxed local minimum), at a fixed charge and spin. As for diffusion in equilibrium, the path needn't pass through that form, though a guest that starts there has to get out of it first. The guest may take a host atom's site while that atom stays beside it (within 3.3 Å for the lowest form, unless the path has a lower one, and about 4.7 Å on the way, or 0.3 Å more in the larger cell). It leaves out the energy to form the defect, and any trapping at others.", "method": "Plane-wave PAW DFT in our DFT code, on the host's r²SCAN lattice, with the supercell fixed and all atoms free. Forms were relaxed from many starts and joined by climbing-image elastic bands, in r²SCAN at 420 eV, in 128 sites with one mean-value k-point. The search then went on from its low forms and hops in 250 sites with the Γ point. In all it took 108 relaxations and 88 bands in r²SCAN. r²SCAN's barrier is from single points on the deciding structures, at 520 eV with one mean-value k-point. HSE06's adds to each of those the change from r²SCAN to HSE06 in the 128-site cell, where both relaxed the forms and the bands. HSE06 had no search of its own. The barrier has no spin polarisation. Single points at 420 eV, with the searches' k-points, then tested the lowest form and the highest saddle against r²SCAN's triplet and, if that lay under 2.5 eV above, against a start with opposite spins. Warnings about magnetism can come from those. A charged cell has a uniform background, and no correction, which would nearly cancel in a barrier. There is no zero-point, thermal, spin–orbit or added dispersion term.", "known_errors": "Against measured barriers of interstitials, r²SCAN missed 13 in covalent semiconductors, mostly silicon, by 0.11 eV on average (at worst 0.75 too low); 5 of H, Li and He in TiO₂, SnO₂ and In₂O₃ by 0.42 eV on average (at worst 1.15 too low); and 10 loosely measured ones, most in nitrides, by 0.43 eV on average (at worst 1.15 too low). HSE06 did about as well. None was of a halogen or in HfO₂, ZrO₂ or Al₂O₃, and a measured barrier can include trapping or be along a harder direction. The search can miss a lower form or path. A second one, with other random starts and twice the effort, moved 3 of 97 barriers by over 0.1 eV. VASP, on the same structures, came within 0.02 eV of 18 r²SCAN barriers of closed-shell defects in hosts with a gap, on average, and 0.11 at worst.", "doubts": ["Some of these results are doubtful; see the notes after them."], "migration_barrier_eV": {"r2SCAN": 3.92, "HSE06": 3.86}, "r2SCAN_barrier_is_for_travel": "in all three dimensions", "directions": {"about": "These are r²SCAN's as relaxed, and those by extent count from form A. Directions and planes are in the conventional cell, and stand for their equivalents, which together may span more dimensions than one path does. All but the lowest had a lighter search, and so are upper bounds.", "r2SCAN_barriers_by_extent_of_travel_eV": {"in all three dimensions": 3.92}}, "path": {"about": "Structures and energies here are r²SCAN's as relaxed, before the final single points, and energies count from form A. A letter stands for all of a form's copies by symmetry, and a hop may be taken either way. Up to five of the lowest forms are listed, with those on the path. Other atoms than those named may lie well off their sites.", "forms": {"A": {"r2SCAN_energy_eV": 0.0, "is": "Sb on a site of Mg, with a displaced Mg atom 4.7 Å from it. Nearest to the guest are 6 O at 1.97 to 2.01 Å."}, "B": {"r2SCAN_energy_eV": 3.55, "is": "Sb between the sites. Nearest to the guest are 6 O at 1.88 to 2.04 Å."}}, "hops": [{"hop": 1, "between": ["A", "B"], "largest_moves": "Mg by 1.8 Å, Mg by 1.6 Å and Sb by 1.4 Å", "r2SCAN_energies_along_it_eV": [0.0, 0.52, 1.49, 2.2, 2.31, 3.27, 3.82, 3.92, 3.7, 3.55], "is_the_highest": true}, {"hop": 2, "between": ["A", "A"], "largest_moves": "Mg by 1.7 Å and Mg by 1.7 Å", "r2SCAN_energies_along_it_eV": [0.0, 0.19, 0.52, 0.51, 0.57, 0.25, 0.0]}], "a_sequence_of_hops_that_repeats": [1, 2, 1], "at_the_highest_saddle": "Nearest to the guest are 5 O at 1.87 to 2.07 Å."}, "r2SCAN_as_relaxed_by_sites_in_the_supercell_eV": {"128": 4.06, "250": 3.92, "128, for the larger cell's form and saddle": 4.2}, "structures": {"about": "The cells are the host's r²SCAN ones. The atoms are those within 4.5 Å of the guest, in Å from it, as r²SCAN relaxed them. The saddle needn't lie beside the lowest form.", "space_group": "Fm-3m (225)", "conventional_cell_ang": [[4.204, 0.0, 0.0], [0.0, 4.204, 0.0], [0.0, 0.0, 4.204]], "supercell_ang": [[0.0, 10.511, 10.511], [10.511, 0.0, 10.511], [10.511, 10.511, 0.0]], "lowest_form": ["Sb 0.00 0.00 0.00", "O 0.00 -0.03 -1.97", "O 0.00 1.97 0.03", "O 1.98 -0.04 0.04", "O -1.99 -0.04 0.04", "O -0.02 -2.01 0.03", "O -0.02 -0.03 2.01", "Mg -0.30 -2.01 2.01", "Mg 0.00 2.14 -2.14", "Mg -2.18 2.15 0.04", "Mg -2.18 -0.04 -2.15", "Mg 2.19 -0.04 -2.15", "Mg 2.19 2.15 0.04", "Mg 0.00 2.15 2.22", "Mg 0.00 -2.22 -2.15", "Mg 2.19 -0.01 2.21", "Mg 2.19 -2.21 0.01", "Mg -2.23 0.01 2.21", "Mg -2.23 -2.21 -0.01", "O 2.08 2.04 -2.04", "O -2.08 2.04 -2.04", "O 2.08 2.04 2.12", "O 2.08 -2.12 -2.04", "O -2.08 -2.12 -2.04", "O -2.08 2.04 2.12", "O 2.12 -2.10 2.10", "O -2.18 -2.11 2.11", "Mg 0.00 4.26 0.05", "Mg 0.00 -0.05 -4.26", "Mg -4.31 -0.04 0.04", "Mg 4.31 -0.04 0.04", "Mg -0.01 0.00 4.34", "Mg -0.01 -4.34 0.00"], "highest_saddle": ["Sb 0.00 0.00 0.00", "O -0.22 1.59 0.97", "O -0.22 -0.97 -1.59", "O 1.56 -0.79 0.79", "O -1.82 -0.61 0.61", "O 1.41 1.07 -1.07", "Mg -0.77 -1.73 1.73", "Mg -0.29 1.81 -1.81", "Mg 2.04 1.58 0.92", "Mg 2.04 -0.92 -1.58", "O -2.09 1.29 -1.29", "Mg -2.38 1.51 0.82", "Mg -2.38 -0.82 -1.51", "O -0.21 -0.62 3.05", "O -0.21 -3.05 0.62", "Mg -0.20 1.44 3.02", "Mg -0.20 -3.02 -1.44", "Mg 1.87 -0.73 2.97", "Mg 1.87 -2.97 0.73", "Mg -0.21 3.62 0.79", "Mg -0.21 -0.79 -3.62", "O 1.90 1.37 2.88", "O 1.90 -2.88 -1.37", "O -0.19 3.60 -1.35", "O -0.19 1.35 -3.60", "O -2.32 1.39 2.88", "O -2.32 -2.88 -1.39", "Mg -2.40 -3.13 0.59", "Mg -2.40 -0.59 3.13", "O 1.90 3.52 0.74", "O 1.90 -0.74 -3.52", "Mg 4.09 -0.76 0.76", "O 3.97 1.33 0.73", "O 3.97 -0.73 -1.33", "O -2.30 3.50 0.75", "O -2.30 -0.75 -3.50", "Mg 1.90 3.62 -1.33", "Mg 1.90 1.33 -3.62", "O -2.10 -2.74 2.74", "O 1.83 -2.86 2.86", "Mg -2.33 1.34 -3.57", "Mg -2.33 3.57 -1.34"]}, "notes_on_the_results": {"doubts": ["1 of the search's elastic bands or relaxations gave no result, which could hide a lower path.", "In r²SCAN another form that isn't compact lies up to 0.5 eV below the one that the barrier counts from. It isn't the zero here, so the barrier may be too low by that much, or the defect may break up before it travels."]}, "warnings_in_any_run_including_those_set_aside": {"cutoff_below_recommended": "The cutoff of 420 eV is below the recommended 500 eV.", "neb_end_point": "The last end point is at least 1.680 eV higher than another geometry on the same side of the energy maximum, so the barrier from this end point is underestimated."}, "run_times": ["a first look at one charge, with several r²SCAN relaxations side by side, in our DFT code (129 atoms): 313 s on 16 vCPUs (AMD EPYC).", "a stretch of the search, which is many r²SCAN relaxations and elastic bands, in our DFT code, 4 runs (129 to 251 atoms): 2,203 to 6,891 s each on 16 vCPUs (AMD EPYC).", "r²SCAN single point, in our DFT code, 2 runs (129 atoms): 29 to 31 s each on 16 vCPUs (AMD EPYC).", "r²SCAN single point, at the higher cutoff and on the finer mesh, in our DFT code, 2 runs (251 atoms): 67 to 79 s each on 16 vCPUs (AMD EPYC).", "relaxations in r²SCAN and then in HSE06, in our DFT code (129 atoms): 131 s on 16 vCPUs (AMD EPYC).", "elastic bands in r²SCAN and then in HSE06, with their ends' relaxations, in our DFT code (129 atoms): 475 s on 16 vCPUs (AMD EPYC).", "HSE06 single point, in our DFT code (129 atoms): 99 s on 16 vCPUs (AMD EPYC).", "r²SCAN single points that test a closed shell against spin-polarised states, in our DFT code, 3 runs (129 to 251 atoms): 74 to 96 s each on 16 vCPUs (AMD EPYC)."]}